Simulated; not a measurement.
{"formula": "Mg2MnI6", "space_group": "P-31m", "property": "band gap", "method": {"name": "HSE06, without phonons or spin–orbit coupling, but for the values that name the coupling", "program": "dft", "known_error": "We have no test on such magnets, and in our tests on 44 magnetic insulators of 3d metals HSE06 missed the measured gap by 0.7 eV on average."}, "notes": ["Whether the gap is direct is judged in the zone of the magnetic cell, which is twice as large as the crystal's primitive cell and folds its bands.", "Excitations within a partly filled d shell can absorb light far below this gap.", "That is with the moments along c, and is only an estimate, since a magnet's band edges may be other states in the two methods.", "The remaining notes are on the crystal's structure and ground state.", "r²SCAN+U+rVV10 can choose the wrong magnetic order, or give one to a crystal that really has none."], "caution": "The crystal's structure or ground state is in some doubt; see the notes after the results.", "structure": {"cell": {"a": 7.189, "c": 6.872}, "sites": [["Mg", "2c", "1/3", "2/3", 0], ["Mn", "1a", 0, 0, 0], ["I", "6k", 0.3332, 0, 0.2428]], "relaxed_in": "r²SCAN+U+rVV10 (U = 1.7 eV on Mn)", "starting_structure": "a calculated one from the Alexandria database"}, "values": {"band_gap_eV": 3.94, "gap_type": "direct", "least_direct_gap_eV": 3.94, "band_gap_with_spin_orbit_eV": 3.77, "sizes_of_the_largest_moments_within_atomic_spheres_μB": {"Mn": 4.63}}, "ground_state": {"method": "r²SCAN+U+rVV10", "program": "dft", "energy_above_hull_meV_per_atom": 0, "band_gap_eV": 3.43, "band_gap_with_spin_orbit_eV": 3.26, "magnetic_order": "antiferromagnetic"}, "notes_on_the_results": {"notes": ["The gap with spin–orbit coupling is HSE06's, less the 0.17 eV that the coupling takes from the gap in r²SCAN+U+rVV10 on this structure.", "The remaining notes are on the crystal's structure and ground state.", "The ground state's band edges weren't searched for again with spin–orbit coupling, so its gap with that may be too wide."]}, "run_times": {"this_property": ["HSE06 single point with band energies (18 atoms, 8 k-points, bands at 9 k-points, spin-polarised): 4.0 min on 16 vCPUs (Intel Xeon)."]}}